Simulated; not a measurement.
{"formula": "Ce2RhIn8", "space_group": "P4/mmm", "property": "phonon spectrum", "method": {"name": "harmonic phonons by finite displacements in r²SCAN", "program": "The DFT code for the forces and phonopy 4.13 for the interpolation, with our own scripts for the force constants and sums", "known_error": "In our tests on crystals that r²SCAN makes magnetic metals, the highest optical frequency at Γ, without any longitudinal shift, was typically 4% from the measured one and at worst 19% (12 crystals), but it gave a stable ferromagnet (hcp Co) a large imaginary mode in two programs."}, "notes": ["The force constants are from frozen waves at 6 distinct wavevectors, on a superlattice that is at least 9 Å across.", "The electrons are smeared by 0.15 eV, which weakens any anomaly that comes from the Fermi surface.", "On a superlattice under 10 Å across the displacements may be off by 5% or more, since it has few of the long waves on which they rest.", "The sums over the modes are given whether or not the crystal survives to each temperature, and leave out anharmonicity, thermal expansion, the electrons' part and the spins' part.", "The k-points can move a metal's low modes far: in our tests a denser mesh raised one by half in one metal, and made a large imaginary one real in another.", "The spectrum is that of this magnetic state, and weak moments that the real metal lacks could hide an instability.", "An instability that the Fermi surface causes between the calculated wavevectors could be missed, as could a weak one to a uniform strain.", "The Debye temperature is that of a Debye spectrum with the same mean frequency, and can lie far from the usual one, which rests on the sound waves.", "The dispersion's lines are in the reciprocal axes of the conventional cell, and run from Γ up to the wave that doubles the primitive cell. A point with * is interpolated, which is least sure for the lowest branches, and can make a real mode imaginary. On a superlattice under 10 Å across, a low mode with * can be off by half or more, as one was in our test of HfVGe.", "The remaining notes are on the crystal's structure and ground state.", "r²SCAN leaves the 4f electron of trivalent Ce at the Fermi level, which can make an insulator a metal. A partly filled 4f shell has several states in r²SCAN, and a calculation can end in one that is up to 0.1 eV per atom above the lowest.", "r²SCAN can give a metal moments that are too large, or that the real one lacks, and can choose the wrong order."], "values": {"has_imaginary_modes": false, "highest_frequency_cm-1": 181, "optical_frequencies_at_gamma_cm-1": [53, 53, 58, 58, 79, 83, 83, 83, 84, 84, 88, 88, 94, 94, 99, 106, 106, 110, 123, 123, 140, 147, 147, 148, 154, 154, 154, 169, 179, 179], "frequencies_at_zone_boundary_cm-1": {"Z": [30, 30, 30, 30, 46, 54, 68, 68, 81, 81, 82, 82, 83, 87, 91, 97, 100, 100, 100, 100, 126, 126, 126, 132, 144, 144, 149, 154, 154, 156, 170, 179, 179], "A": [38, 46, 47, 48, 67, 69, 76, 76, 80, 80, 84, 89, 90, 90, 93, 93, 97, 106, 109, 109, 110, 116, 124, 124, 143, 147, 147, 149, 149, 170, 177, 177, 180], "M": [39, 43, 49, 50, 64, 73, 73, 74, 80, 82, 82, 84, 87, 87, 93, 98, 98, 104, 110, 110, 116, 123, 123, 127, 136, 144, 144, 153, 153, 171, 176, 176, 180], "R": [54, 63, 66, 66, 67, 75, 78, 79, 79, 80, 81, 83, 84, 98, 98, 100, 101, 105, 105, 111, 119, 122, 124, 127, 129, 137, 140, 147, 153, 160, 163, 176, 176], "X": [56, 61, 64, 64, 69, 69, 76, 81, 82, 82, 82, 85, 88, 94, 94, 104, 104, 104, 106, 111, 113, 116, 120, 136, 136, 139, 140, 144, 150, 159, 164, 176, 176]}, "dispersion_cm-1": {"(ζ, 0, 0)": {"ζ = 0": [0, 0, 0, 53, 53, 58, 58, 79, 83, 83, 83, 84, 84, 88, 88, 94, 94, 99, 106, 106, 110, 123, 123, 140, 147, 147, 148, 154, 154, 154, 169, 179, 179], "ζ = 1/4*": [39, 39, 56, 57, 62, 63, 65, 77, 84, 84, 86, 86, 91, 91, 92, 96, 98, 98, 102, 104, 116, 119, 126, 134, 138, 142, 146, 149, 153, 161, 164, 178, 179], "ζ = 1/2": [56, 61, 64, 64, 69, 69, 76, 81, 82, 82, 82, 85, 88, 94, 94, 104, 104, 104, 106, 111, 113, 116, 120, 136, 136, 139, 140, 144, 150, 159, 164, 176, 176]}, "(ζ, ζ, 0)": {"ζ = 0": [0, 0, 0, 53, 53, 58, 58, 79, 83, 83, 83, 84, 84, 88, 88, 94, 94, 99, 106, 106, 110, 123, 123, 140, 147, 147, 148, 154, 154, 154, 169, 179, 179], "ζ = 1/4*": [49, 53, 54, 58, 60, 65, 76, 77, 79, 80, 81, 88, 94, 95, 96, 96, 99, 100, 100, 110, 114, 120, 128, 130, 132, 137, 141, 151, 156, 163, 169, 175, 181], "ζ = 1/2": [39, 43, 49, 50, 64, 73, 73, 74, 80, 82, 82, 84, 87, 87, 93, 98, 98, 104, 110, 110, 116, 123, 123, 127, 136, 144, 144, 153, 153, 171, 176, 176, 180]}, "(0, 0, ζ)": {"ζ = 0": [0, 0, 0, 53, 53, 58, 58, 79, 83, 83, 83, 84, 84, 88, 88, 94, 94, 99, 106, 106, 110, 123, 123, 140, 147, 147, 148, 154, 154, 154, 169, 179, 179], "ζ = 1/4*": [15, 15, 26, 43, 43, 64, 64, 70, 81, 81, 83, 83, 84, 86, 90, 96, 96, 98, 104, 104, 117, 124, 124, 137, 146, 146, 149, 154, 154, 155, 170, 179, 179], "ζ = 1/2": [30, 30, 30, 30, 46, 54, 68, 68, 81, 81, 82, 82, 83, 87, 91, 97, 100, 100, 100, 100, 126, 126, 126, 132, 144, 144, 149, 154, 154, 156, 170, 179, 179]}}, "density_of_states": {"bin_width_cm-1": 10, "percent_of_modes": [0, 0, 0, 1, 3, 7, 7, 8, 13, 12, 8, 5, 6, 7, 6, 4, 4, 6, 1]}, "mean_frequency_cm-1": 106, "mean_frequency_by_element_cm-1": {"Ce": 118, "Rh": 137, "In": 99}, "debye_temperature_of_the_mean_frequency_K": 203, "widest_gap_cm-1": 0, "zero_point_energy_meV_per_atom": 19.7, "vibrational_free_energy_meV_per_atom": {"50 K": 19, "100 K": 12, "200 K": -16, "298 K": -56, "600 K": -223, "1000 K": -504}, "vibrational_entropy_J_per_K_mol_atoms": {"50 K": 6.9, "100 K": 18.6, "200 K": 34.1, "298 K": 43.7, "600 K": 60.9, "1000 K": 73.6}, "isochoric_heat_capacity_J_per_K_mol_atoms": {"50 K": 12.6, "100 K": 20.4, "200 K": 23.6, "298 K": 24.3, "600 K": 24.8, "1000 K": 24.9}, "isochoric_specific_heat_at_298_K_J_per_g_K": 0.206, "mean_on_site_force_constant_N_per_m": {"Ce": 124, "Rh": 125, "In": 75}, "rms_displacement_along_one_axis_at_298_K_Å": {"Ce": 0.077, "Rh": 0.081, "In": 0.1}, "rms_displacement_along_one_axis_at_0_K_Å": {"Ce": 0.034, "Rh": 0.037, "In": 0.041}, "rms_displacement_by_axis_at_298_K_Å": {"Ce": {"c": 0.077, "perpendicular to c": 0.076}, "Rh": {"c": 0.086, "perpendicular to c": 0.078}, "In": {"c": 0.096, "perpendicular to c": 0.102}}}, "structure": {"cell": {"a": 4.695, "c": 12.225}, "sites": [["Ce", "2g", 0, 0, 0.3073], ["Rh", "1a", 0, 0, 0], ["In", "2e", 0, 0.5, 0.5], ["In", "2h", 0.5, 0.5, 0.3059], ["In", "4i", 0, 0.5, 0.1201]], "relaxed_in": "r²SCAN", "starting_structure": "a measured one from the Crystallography Open Database"}, "ground_state": {"method": "r²SCAN", "program": "dft", "energy_above_hull_meV_per_atom": 0, "magnetic_order": "antiferromagnetic"}, "notes_on_the_results": {"notes": ["The zone's boundary is listed only where a wave doubles the cell. The softest mode there has 72% of its kinetic energy on In, 14% on Rh and 14% on Ce, and moves the atoms mostly perpendicular to c.", "The spectrum has no gap wider than 6 cm⁻¹.", "The forces are those of its calculated antiferromagnetic order at 0 K."]}, "run_times": {"this_property": ["r²SCAN single point, 32 runs (spin-polarised): from 46 s (22 atoms, 128 k-points) to 2.1 h (44 atoms, 64 k-points) on 16 vCPUs, summing to 12 h.", "r²SCAN single point, 2 runs (spin-polarised): 5.1 min (22 atoms, 128 k-points) and 25 min (44 atoms, 64 k-points) on 32 vCPUs.", "r²SCAN single point, with its SCF unconverged, 10 runs (spin-polarised): from 16 min (22 atoms, 128 k-points) to 69 min (44 atoms, 64 k-points) on 16 vCPUs, summing to 6.2 h.", "phonopy, phonon spectrum and thermal properties from given force constants (11 atoms): 1 s on 4 vCPUs (Intel Xeon).", "phonopy, phonon density of states from given force constants (11 atoms): 1 s on 4 vCPUs (Intel Xeon).", "phonopy, phonon dispersion from given force constants (11 atoms): 1 s on 4 vCPUs (Intel Xeon).", "Together these used 311 vCPU-hours."]}}